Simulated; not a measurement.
{"formula": "LiSrAlF6", "space_group": "P-31c", "property": "the elastic constants, and the bulk, shear and Young's moduli", "method": {"name": "small strains, starting from the crystal as relaxed in rev-vdW-DF2", "program": "VASP 6.6.1", "run_in": "rev-vdW-DF2", "as_run": ["VASP strained the relaxed crystal, in rev-vdW-DF2."], "in_general": "The cell is strained slightly along each independent direction, its atoms are relaxed, and the elastic constants are read from the stresses, in the ground state's own method and magnetic order. The moduli are Hill's means for a dense polycrystal at 0 K. They say how a perfect crystal gives at first, and nothing of when it yields or breaks. Our DFT code, VASP or ABINIT gives the forces and stresses, and our own scripts fit the constants to them. Outside our DFT code they also relax the atoms, and they correct VASP's stress for its cutoff."}, "notes": ["VASP strained the relaxed crystal, in rev-vdW-DF2."], "caution": "Some of these results are doubtful; see the notes after them.", "structure": {"cell": {"a": 5.107, "c": 10.277}, "sites": [["Li", "2c", "1/3", "2/3", 0.25], ["Sr", "2b", 0, 0, 0], ["Al", "2d", "2/3", "1/3", 0.25], ["F", "12i", 0.0288, 0.386, 0.6481]], "relaxed_in": "rev-vdW-DF2", "starting_structure": "a calculated one from the Materials Project"}, "values": {"bulk_modulus_in_GPa": null, "shear_modulus_in_GPa": null, "Young's_modulus_in_GPa": null}, "notes_on_the_results": {"notes": ["Stiffness: no reliable result. Two cells with opposite strains lie on average 0.08 meV per atom lower than they would if their stress were linear in the strain, so the stresses give no reliable elastic constants. That happens where the atoms are about to shift off their places, and any strain of that kind tips them.", "A linear fit to the stresses all the same gives, in GPa, C₁₁ = 104, C₁₂ = 38.9, C₁₃ = 45.9, C₃₃ = 97.9, C₄₄ = 44.0, C₁₅ = 19.5 (atoms relaxed under strains of about 1%, x along a and y in the plane of a and b). Hill's mean of those gives a bulk modulus of 63.0 GPa and a shear modulus of 31.4 GPa. These numbers may be far off, and don't count as results."]}, "run_times": {"this_calculation": ["The learned potential PET-OMat, finite-difference Hessian to precondition DFT's relaxation, 5 runs (18 atoms): 10 to 12 s each on 4 vCPUs (AMD EPYC), summing to 56 s.", "VASP, rev-vdW-DF2 relaxation in a fixed cell for the elastic constants, 5 runs (18 atoms, 108 k-points): from 76 s to 4.9 min (both of those: 2 steps) on 32 vCPUs, summing to 15 min.", "Together these used 8.2 vCPU-hours."]}}